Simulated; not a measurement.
{"formula": "HfSnSi2O7", "space_group": "C2", "property": "effective masses", "method": {"name": "r²SCAN without spin–orbit coupling or phonons, as the bare bands' conductivity masses, averaged over each edge's carriers at 300 K", "program": "The DFT code and BoltzTraP2 26.3.1", "known_error": "In our tests against HSE06 with spin–orbit coupling, r²SCAN's mean masses were 8% off for the electrons of 12 semiconductors and 13% off for the holes of nine, which were mostly too light."}, "notes": ["A carrier's mass is the harmonic mean over directions.", "The distance to the next band is the least at one k-point, among the states within 0.1 eV of the edge.", "Spin–orbit coupling on its heavy atoms can change the masses markedly.", "Coordinates of k are in the reciprocal axes of the conventional cell.", "The remaining notes are on the crystal's structure and ground state.", "The gap in r²SCAN is typically 20 to 30% too narrow, by our tests."], "values": {"electron_mass_mₑ": 1.2, "electron_masses_by_direction_mₑ": {"at 22° from c": 0.68, "along b": 1.4, "at 4° from [101]": 3.5}, "electron_density_of_states_mass_mₑ": 1.4, "effective_density_of_conduction_states_at_300_K_per_cm3": 4.2e+19, "conduction_bottom_at": "zone-boundary point k = (0, 0, 0.5)", "distance_to_the_next_conduction_band_eV": 1.06, "hole_mass_mₑ": 2.4, "hole_masses_by_direction_mₑ": {"at 25° from the normal to the ab plane": 1.2, "along b": 2.8, "at 5° from [10−1]": 19}, "hole_density_of_states_mass_mₑ": 3.8, "effective_density_of_valence_states_at_300_K_per_cm3": 1.9e+20, "valence_top_at": "zone-boundary point k = (0, 0, 0.5)", "distance_to_the_next_valence_band_eV": 1.74}, "structure": {"cell": {"a": 7.013, "b": 8.667, "c": 4.661, "beta": 100.49}, "sites": [["Hf", "2a", 0, 0, 0], ["Sn", "2a", 0, 0.3931, 0], ["Si", "4c", 0.2111, 0.6812, 0.428], ["O", "2b", 0, 0.6268, 0.5], ["O", "4c", 0.1373, 0.1926, 0.2632], ["O", "4c", 0.1808, 0.8404, 0.2381], ["O", "4c", 0.2081, 0.0447, 0.7575]], "relaxed_in": "r²SCAN", "starting_structure": "a calculated one from the Open Quantum Materials Database"}, "ground_state": {"method": "r²SCAN", "program": "dft", "energy_above_hull_meV_per_atom": 97, "magnetic_order": "none"}, "run_times": {"this_property": ["r²SCAN single point with band energies (11 atoms, 75 k-points, bands at 114 k-points): 23 s on 4 vCPUs (AMD EPYC).", "r²SCAN single point with band energies, 4 runs (11 atoms, 75 k-points): from 15 s (bands at 257 k-points) to 18 s (bands at 320 k-points) on 16 vCPUs (AMD EPYC), summing to 68 s.", "BoltzTraP2, band interpolation and Boltzmann transport (11 atoms, 2 bands, 631 irreducible k-points): 11 s on 4 vCPUs (AMD EPYC).", "Together these used 20 vCPU-minutes."]}}